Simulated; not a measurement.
{"formula": "NaAgZr2F11", "space_group": "P-1", "property": "relaxed structure and formation energy", "method": {"name": "r²SCAN", "program": "dft", "known_error": "On oxides and halides in our tests, it missed measured formation enthalpies by 0.07 eV per atom and volumes by 1% on average. Its competing phases and elements may have used any of our builds. Put on one zero, their energies agreed within 0.13 meV per atom in nine of ten, but about one magnetic run in fifty ended in another state."}, "notes": ["A learned potential took the relaxation's first steps, and DFT finished it. No distortion of lower symmetry was looked for, except any that an order of spins or orbitals brings, so the crystal may be unstable against one.", "The hull is built from a list of measured and predicted phases of these elements, in the same method. Most of those were relaxed by a learned potential and then loosely by DFT, which in a few left the potential's cell as it was.", "In our tests the cohesive energies of 22 transition metals missed by 0.4 eV per atom on average, and a compound carries its elements' errors in proportion.", "A label such as F1 counts that element's sites, in the structure's order.", "The formation energy is relative to bcc Na, fcc Ag, ω-Zr (lower in r²SCAN than its usual form) and F₂ molecules.", "Our list of phases has no other structure of this formula, so none was compared.", "r²SCAN can choose the wrong magnetic order, or give one to a crystal that really has none."], "caution": "Some of these results are doubtful; see the notes after them.", "values": {"formation_energy_eV_per_atom": -3.363, "energy_above_hull_meV_per_atom": 26, "cohesive_energy_eV_per_atom": 5.03, "band_gap_eV": 1.17, "gap_is_direct": false, "least_direct_gap_eV": 1.23, "density_g_per_cm3": 3.87, "volume_Å3_per_atom": 14.94, "magnetic_order": "ferromagnetic", "kind_of_order_is_decided_in_this_method": false, "net_moment_μB_per_formula_unit": 1.0, "dimensions_of_bonding": 3, "is_polar": false, "nearest_neighbours_Å": {"Zr–F": 1.95, "Ag–F": 2.06, "Na–F": 2.24}, "neighbours": {"Na": "8 F (6 at 2.24 to 2.47 and 2 at 3.05 Å) [distorted NaF₈ hexagonal bipyramid]", "Ag": "6 F (2 at 2.06, 2 at 2.15 and 2 at 2.43 Å) [AgF₆ octahedron, uneven bonds, angles 86 to 94°]", "Zr": "7 F at 1.95 to 2.16 Å [ZrF₇ pentagonal bipyramid]", "F1": "2 Zr at 2.13 Å (180° apart)", "F2": "1 Zr at 2.00 Å, 1 Ag at 2.43 Å and 1 Na at 2.47 Å", "F3": "1 Ag at 2.06 Å, 1 Zr at 2.09 Å (Ag–F–Zr 144°) and 1 Na at 3.05 Å", "F4": "1 Zr at 1.95 Å and 1 Na at 2.24 Å", "F5": "1 Zr at 2.03 Å and 1 Ag at 2.15 Å (Zr–F–Ag 160°)", "F6": "2 Zr at 2.15 and 2.16 Å and 1 Na at 2.33 Å"}, "shortest_distances_of_other_pairs_Å": {"Zr–Zr": 3.64, "Na–Zr": 3.72, "Na–Ag": 3.95, "Ag–Zr": 3.95}, "lowest_mixture_of_other_formulas": [{"formula": "Na7Zr6F31", "space_group": "R3", "share_of_atoms": 0.419, "formation_energy_eV_per_atom": -3.775, "structure_is_from": "the Materials Project"}, {"formula": "ZrF4", "space_group": "P2_1/c", "share_of_atoms": 0.381, "formation_energy_eV_per_atom": -4.045, "structure_is_from": "the Materials Project"}, {"formula": "AgF2", "space_group": "Pbca", "share_of_atoms": 0.2, "formation_energy_eV_per_atom": -1.328, "structure_is_from": "the Materials Project"}], "energy_above_that_mixture_meV_per_atom": 26}, "measured": ["Measured at an unlisted temperature: a = 5.700 Å, b = 5.832 Å, c = 7.809 Å, α = 111.58°, β = 96.62° and γ = 106.17° (Müller, Zeitschrift für anorganische und allgemeine Chemie, 1987; COD 1509316). The relaxed volume is 0.4% smaller. In the measured cell, the relaxed fractional coordinates put the farthest atom 0.41 Å from its measured place.", "Measured: volume 14.99 Å³/atom (diffraction)."], "structure": {"cell": {"a": 5.563, "b": 5.894, "c": 7.83, "alpha": 111.41, "beta": 95.78, "gamma": 105.88}, "sites": [["Na", "1a", 0, 0, 0], ["Ag", "1g", 0, 0.5, 0.5], ["Zr", "2i", 0.4906, 0.2631, 0.7695], ["F", "1f", 0.5, 0, 0.5], ["F", "2i", 0.2236, 0.9351, 0.7385], ["F", "2i", 0.2744, 0.5089, 0.3413], ["F", "2i", 0.2248, 0.8069, 0.1163], ["F", "2i", 0.2029, 0.3566, 0.6615], ["F", "2i", 0.3568, 0.3395, 0.0265]], "relaxed_in": "r²SCAN", "before_relaxation": {"source": "a measured one from the Crystallography Open Database", "space_group": "P-1", "cell": {"a": 5.7, "b": 5.832, "c": 7.809, "alpha": 111.58, "beta": 96.62, "gamma": 106.17}, "sites": [["Na", "1a", 0, 0, 0], ["Ag", "1g", 0, 0.5, 0.5], ["Zr", "2i", 0.4958, 0.2641, 0.7689], ["F", "1f", 0.5, 0, 0.5], ["F", "2i", 0.204, 0.9431, 0.7144], ["F", "2i", 0.222, 0.519, 0.3136], ["F", "2i", 0.2627, 0.8416, 0.1106], ["F", "2i", 0.2687, 0.3988, 0.6538], ["F", "2i", 0.3366, 0.3448, 0.0108]]}}, "notes_on_the_results": {"notes": ["Another state ties with parallel spins, which are shown by convention.", "The lowest orders that were compared lie within 1 meV per magnetic atom of each other, so in this method the crystal would order only below about 10 K, if at all, unless other pairs of spins couple more strongly.", "The crystal's relaxation moved far from the starting structure.", "Through its 8 F, Na shares edges with 2 Ag and 4 Zr, and corners with 2 Zr. Through its 6 F, Ag shares edges with 2 Na, and corners with 6 Zr. Through its 7 F, Zr shares edges with 2 Na and 1 Zr, and corners with 1 Na, 3 Ag and 1 Zr.", "The magnetic order is undecided, since the lowest states are too close to rank with confidence.", "The band gap is indirect, from the zone-boundary point k = (0.5, −0.5, 0.5) to the zone-boundary point k = (0, 0.5, 0). Both edges of the gap belong to the minority spin. The least direct gap within one spin lies at a point near k = (0, 0.22, −0.02). Here k is in the reciprocal axes of the conventional cell.", "Without a U, the gap in r²SCAN of a compound with moments on an open d shell can be several times too narrow."]}, "run_times": {"relaxation_and_ground_state": ["r²SCAN single point, 15 runs (spin-polarised): from 6 s (15 atoms, 48 k-points, light settings) to 42 s (30 atoms, 96 k-points) on 16 vCPUs (AMD EPYC), summing to 3.3 min.", "r²SCAN single point (15 atoms, 48 k-points, light settings): 11 s on 4 vCPUs (AMD EPYC).", "r²SCAN relaxation (15 atoms, 48 k-points, spin-polarised, 12 steps): 27 s on 16 vCPUs (AMD EPYC).", "r²SCAN single point with band energies, 2 runs (15 atoms, 192 k-points, spin-polarised): 24 s (bands at 81 k-points) and 34 s (bands at 186 k-points) on 16 vCPUs (AMD EPYC).", "Together these used 76 vCPU-minutes."]}}